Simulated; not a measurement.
{"formula": "LiEuO2", "space_group": "Pnma", "property": "lattice thermal conductivity", "of": {"temperature_K": 600}, "method": {"name": "the phonons' Boltzmann equation with three-phonon, four-phonon and isotope scattering but none by spins, and wave-like tunnelling between branches, on forces from r²SCAN", "program": "The DFT code, phono3py 4.13 and FourPhonon 1.3, with our own scripts for the force constants", "known_error": "In our tests near 300 K, some in PBEsol, crystals that were too anharmonic for this method or had imaginary modes came out at 0.3 to 4 times the measured value."}, "notes": ["The crystal is taken as perfectly ordered, and any mixing of its elements on one kind of site, as in a solid solution, would usually lower the conductivity, and greatly if their masses differ widely.", "The forces are those of the ferromagnetic state that was calculated, at 0 K. Heat that the spins carry is left out, and so is their scattering of phonons. That scattering would lower the lattice's part, above all where the spins are disordered. In our test at 300 K, MnF₂, MnO and MnTe, and NiO and Fe₂O₃ with a U, came out at 0.7 to 1.4 times their measured conductivities, but Cr₂O₃ at 3.4 times.", "Wavevectors q are in the reciprocal axes of the conventional cell.", "The remaining notes are on the crystal's structure and ground state.", "A real form can lie above another if it is made at high pressure or temperature. DFT can also misrank two forms, as r²SCAN puts rutile above anatase, and hcp Co above bcc.", "r²SCAN puts Eu's filled 4f levels too high, which narrows the gap of a compound of divalent Eu or closes it, and its volume can be 5% too small. It also binds trivalent Eu too weakly, by about 0.6 eV for each Eu atom beyond its usual error, in our test against measurement.", "Beside the open 4f shell of trivalent Ce, Eu or Yb, the gap in r²SCAN usually opens at the 4f levels, and was 4 to 8 times too narrow in our tests on five oxides.", "r²SCAN can choose the wrong magnetic order, or give one to a crystal that really has none."], "caution": "Some of these results are doubtful; see the notes after them.", "structure": {"cell": {"a": 11.36, "b": 3.462, "c": 5.342}, "sites": [["Li", "4c", 0.0643, 0.25, 0.097], ["Eu", "4c", 0.3598, 0.25, 0.0466], ["O", "4c", 0.0289, 0.25, 0.7479], ["O", "4c", 0.1996, 0.25, 0.3045]], "relaxed_in": "r²SCAN", "starting_structure": "a calculated one from the Materials Project"}, "values": {"conductivity_W_per_m_K": null}, "ground_state": {"method": "r²SCAN", "program": "dft", "energy_above_hull_meV_per_atom": 15, "magnetic_order": "ferromagnetic"}, "notes_on_the_results": {"notes": ["The conductivity isn't settled, since at 600 K the calculated widths of its phonons are on average 17.6% of their frequencies, counting none as over 100%, and we trust this perturbation theory only up to 8%. Without four-phonon scattering, whose calculated rates are unsure once they are so high, the mean width would be 11.6%. The fitted force constants give no imaginary phonon.", "The solution itself came to 1.76 W/(m K), as a mean over directions. That and the figures below may be far off, and count as no values. In our tests, crystals that were too anharmonic mostly came out at 0.4 to 0.9 times their measured conductivities, but CuI at 4 times. The force constants were fitted to the forces in 86 randomly displaced supercells, without the long-range forces of Born charges, for which the crystal's gap in r²SCAN is too narrow.", "By direction, the solution came to 1.83 W/(m K) along a, 1.90 along b and 1.54 along c.", "The heat capacity is 2.99 MJ/(m³ K). In displacements as large as classical thermal motion's, the cubic forces are 26% of the harmonic ones. The strongest bonds set that figure, which says little of a loosely held atom. Over all the modes, most of which carry little heat, the phonons' widths are on average 17.6% of their frequencies, and would be 11.6% without four-phonon scattering. Four-phonon collisions make 22% of the scattering of those that carry the heat.", "Half of the heat is carried by phonons below 50 cm⁻¹, and nine tenths below 162, in a spectrum that reaches 616 and whose widest gap runs from 524 to 573. Half is carried by free paths of over 12 nm, in modes that hold 0.49% of the heat capacity. Half is carried by phonons that are faster than 2.6 km/s, and half by those that live longer than 3.7 ps. These medians follow whichever modes still carry the heat, so more scattering can raise them.", "By frequency, in steps of 50 cm⁻¹ from zero, the shares of the heat are 48, 29, 11, 3, 1, 1, 1 and 2%, with 3% above 400. By branch, counted from the lowest at each wavevector, the first 6 carry 20, 18, 21, 7, 8 and 2%, and the other 42 together 23%.", "These are the 8 modes with the largest shares of the heat on this mesh of 585 wavevectors, each with its number of equivalent wavevectors, its frequency, speed and lifetime, and their joint share: branch 3 at q = (1/5, 0, 0), ×2, 30 cm⁻¹, 5.1 km/s, 29 ps, 6.2%; branch 3 at q = (0, 0, 1/9), ×2, 34 cm⁻¹, 4.8 km/s, 15 ps, 3.5%; branch 1 at q = (1/5, 0, 1/9), ×4, 21 cm⁻¹, 2.5 km/s, 32 ps, 3.5%; branch 1 at q = (1/5, 0, 0), ×2, 15 cm⁻¹, 2.5 km/s, 56 ps, 2.9%; branch 3 at q = (1/5, 0, 1/9), ×4, 48 cm⁻¹, 5.1 km/s, 6.5 ps, 2.8%; branch 2 at q = (0, 0, 1/9), ×2, 22 cm⁻¹, 3.1 km/s, 21 ps, 2.1%; branch 2 at q = (1/5, 1/13, 1/9), ×8, 37 cm⁻¹, 3.0 km/s, 7.0 ps, 2.0%; branch 2 at q = (1/5, 0, 0), ×2, 17 cm⁻¹, 2.9 km/s, 28 ps, 1.9%. The modes nearest Γ also stand for the longer waves that the mesh misses, so their shares, and those of the lowest frequencies, depend on the mesh. The four-phonon rates are sampled at random, so the lifetime and share of a mode that is scattered mostly that way can be far off.", "It would be 22% higher without four-phonon scattering, the same with one isotope of each element, and the same by relaxation times. Tunnelling between modes gives 29% of it, or 0.52 W/(m K), which is left out of the shares of the heat above. Our own correction for the longest sound waves, which phono3py's mesh samples poorly, gives 10% of the conductivity. In grains of 100 nm, whose walls scatter every phonon, it is 1.51 W/(m K), or 86% as much. That includes 0.52 W/(m K) of tunnelling, which was calculated again with the walls' scattering added to the modes' widths. Of the heat in those grains, tunnelling aside, half is carried below 62 cm⁻¹ and nine tenths below 226, and the lowest three branches carry 52%. With tunnelling, the conductivity within such a grain is 1.45 W/(m K) along a, 1.78 along b and 1.29 along c. Tunnelling isn't calculated again for the mean values without four-phonon scattering and with one isotope of each element, but is held at 0.52 W/(m K).", "By the fitted force constants, the lowest optical mode at Γ is 56 cm⁻¹, moving the atoms mostly along b, with 81% of its kinetic energy on Eu and 13% on O; and the lowest mode of the waves that double the cell, at q = (1/2, 0, 0), is 36 cm⁻¹, moving the atoms mostly along b, with 81% of its kinetic energy on Eu and 15% on O. Under 40 cm⁻¹ the fit can be off by tens of cm⁻¹, and can hide a weak instability. A mode can be low because its atoms are heavy, so these shares needn't show which atom is held most loosely.", "At 600 K its phonons are strongly damped. Heat then also shifts their frequencies, which is left out, and can change the value by a third or more.", "A separate calculation of its harmonic spectrum, by frozen waves, found no imaginary mode at its own wavevectors.", "The remaining notes are on the crystal's structure and ground state.", "Another structure of this formula, one built by analogy in space group P2_1/c, lies 8 meV per atom below the crystal.", "Its Eu has a moment of about 6 μB, which marks it as trivalent, or nearly so. The real trivalent ion has no moment in its ground state, since its orbital moment, which is left out here, cancels its spin. r²SCAN also puts its one empty majority-spin 4f level at or just above the Fermi level, which closes any real gap or makes it far too narrow."]}, "run_times": {"this_property": ["Drawing of randomly displaced supercells: 2 s on 4 vCPUs (AMD EPYC).", "r²SCAN single point, 90 runs (spin-polarised): from 74 s (48 atoms, 24 k-points) to 16 min (80 atoms, 16 k-points) on 16 vCPUs (Intel Xeon), summing to 6.7 h.", "phono3py and FourPhonon, phonon Boltzmann transport with three-phonon scattering and randomly sampled four-phonon processes, after a fit of force constants to given forces (16 atoms, 585 three-phonon q-points): 5.0 min on 16 vCPUs (AMD EPYC).", "Together these used 109 vCPU-hours."]}}